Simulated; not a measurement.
{"formula": "Sr3Y4S8", "space_group": "C2/m", "property": "relaxed structure and formation energy", "method": {"name": "r²SCAN+rVV10", "program": "dft"}, "notes": ["A learned potential took the relaxation's first steps, and DFT finished it. No distortion of lower symmetry was looked for, except any that an order of spins or orbitals brings, so the crystal may be unstable against one.", "The hull is built from a list of measured and predicted phases of these elements, in the same method. Most of those were relaxed by a learned potential and then loosely by DFT, which in a few left the potential's cell as it was.", "In our tests the cohesive energies of 22 transition metals missed by 0.4 eV per atom on average, and a compound carries its elements' errors in proportion.", "The states at the Fermi level are averaged over about 0.1 eV.", "A label such as Sr1 counts that element's sites, in the structure's order.", "Our list of phases has no other structure of this formula, so none was compared."], "values": {"formation_energy_eV_per_atom": -2.371, "energy_above_hull_meV_per_atom": 72, "cohesive_energy_eV_per_atom": 5.56, "band_gap_eV": 0.0, "states_at_fermi_level_per_eV_per_atom": 0.24, "unenhanced_sommerfeld_coefficient_mJ_per_K2_per_mol_of_atoms": 0.56, "density_g_per_cm3": 3.9, "volume_Å3_per_atom": 24.84, "magnetic_order": "none", "dimensions_of_bonding": 3, "is_polar": false, "nearest_neighbours_Å": {"Y–S": 2.73, "Sr–S": 2.85}, "neighbours": {"Sr1": "6 S (2 at 2.93, 2 at 2.95 and 2 at 2.96 Å) [SrS₆ octahedron, angles 85 to 95°]", "Sr2": "6 S (2 at 2.85, 2 at 2.86 and 2 at 2.87 Å) [SrS₆ octahedron, angles 85 to 95°]", "Y1 and Y2": "6 S at 2.73 to 2.79 Å [YS₆ octahedron, angles 87 to 93°]", "Y3": "6 S (2 at 2.85 and 4 at 2.86 Å) [YS₆ octahedron, angles 87 to 93°]", "S1": "3 Y (1 at 2.78 and 2 at 2.86 Å) and 3 Sr (2 at 2.85 and 1 at 2.93 Å)", "S2": "3 Y (1 at 2.76 and 2 at 2.85 Å) and 2 Sr at 2.87 Å", "S3": "4 Y (1 at 2.78, 1 at 2.79 and 2 at 2.86 Å) and 1 Sr at 2.95 Å", "S4": "2 Y at 2.73 and 2.74 Å and 3 Sr (2 at 2.86 and 1 at 2.96 Å)"}, "shortest_distances_of_other_pairs_Å": {"Sr–Y": 4.0, "Y–Y": 4.0}, "lowest_mixture_of_other_formulas": [{"formula": "Y5S6", "space_group": "C2/m", "share_of_atoms": 0.489, "formation_energy_eV_per_atom": -2.397, "structure_is_from": "Alexandria"}, {"formula": "SrS", "space_group": "Fm-3m", "share_of_atoms": 0.356, "formation_energy_eV_per_atom": -2.489, "structure_is_from": "the Materials Project"}, {"formula": "SrY2S4", "space_group": "Pnma", "share_of_atoms": 0.156, "formation_energy_eV_per_atom": -2.484, "structure_is_from": "the Materials Project"}], "energy_above_that_mixture_meV_per_atom": 72}, "structure": {"cell": {"a": 11.39, "b": 11.424, "c": 7.996, "beta": 134.26}, "sites": [["Sr", "2a", 0, 0, 0], ["Sr", "4e", 0.25, 0.25, 0], ["Y", "2b", 0, 0.5, 0], ["Y", "2d", 0, 0.5, 0.5], ["Y", "4f", 0.25, 0.25, 0.5], ["S", "4g", 0, 0.2569, 0], ["S", "4h", 0, 0.2582, 0.5], ["S", "4i", 0.2625, 0, 0.5143], ["S", "4i", 0.2716, 0, 0.0242]], "relaxed_in": "r²SCAN+rVV10", "before_relaxation": {"source": "a calculated one from the Alexandria database", "space_group": "C2/m", "cell": {"a": 11.47, "b": 11.506, "c": 8.046, "beta": 134.19}, "sites": [["Sr", "2a", 0, 0, 0], ["Sr", "4e", 0.25, 0.25, 0], ["Y", "2b", 0, 0.5, 0], ["Y", "2d", 0, 0.5, 0.5], ["Y", "4f", 0.25, 0.25, 0.5], ["S", "4g", 0, 0.257, 0], ["S", "4h", 0, 0.2589, 0.5], ["S", "4i", 0.2633, 0, 0.5144], ["S", "4i", 0.2727, 0, 0.0255]]}}, "notes_on_the_results": {"notes": ["Through its 6 S, Sr1 shares edges with 4 Sr and 6 Y, and corners with 6 Y. Through its 6 S, Sr2 shares edges with 2 Sr and 8 Y, and corners with 6 Sr (Sr–S–Sr 173 to 177°). Through its 6 S, Y1 shares edges with 4 Sr and 6 Y, and corners with 6 Sr. Through its 6 S, Y2 shares edges with 6 Sr and 6 Y. Through its 6 S, Y3 shares edges with 6 Sr and 4 Y, and corners with 6 Y (Y–S–Y 176 to 177°).", "The formation energy is relative to fcc Sr (ferromagnetic in r²SCAN+rVV10, unlike the real metal; the moments lower that metal by about 8 meV per Sr atom), hcp Y (ferromagnetic in r²SCAN+rVV10, unlike the real metal; the moments lower that metal by about 40 meV per Y atom) and orthorhombic S₈.", "No lower state came from starting with parallel or opposed spins.", "Its electrons could fill whole bands, but these overlap the next by at least 1.23 eV."], "on_the_method": {"known_error": "On compounds with a large volume per atom in our tests, it missed measured formation enthalpies by 0.06 eV per atom and volumes by 1.7% on average. Its competing phases and elements may have used any of our builds. Put on one zero, their energies agreed within 0.13 meV per atom in nine of ten, but about one magnetic run in fifty ended in another state."}}, "run_times": {"relaxation_and_ground_state": ["The learned potential PET-MAD, first guess at the structure, which DFT may not use (15 atoms): 12 s on 4 vCPUs (AMD EPYC).", "r²SCAN+rVV10 single point (15 atoms, 3×3×3 k-mesh, spin-polarised): 21 s on 4 vCPUs (AMD EPYC).", "r²SCAN+rVV10 single point, 12 runs: from 6 s (15 atoms, 90 k-points, light settings) to 24 s (30 atoms, 48 k-points, spin-polarised, light settings) on 16 vCPUs (AMD EPYC), summing to 2.8 min.", "r²SCAN+rVV10 relaxation (15 atoms, 5×5×5 k-mesh, 5 steps): 16 s on 16 vCPUs (AMD EPYC).", "r²SCAN+rVV10 single point with band energies (15 atoms, 5×5×5 k-mesh, bands at 185 k-points): 18 s on 16 vCPUs (AMD EPYC).", "Together these used 57 vCPU-minutes."]}}